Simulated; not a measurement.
{"property": "capture of carriers at a defect's level", "host": "α-Al₂O₃", "formula": "Al2O3", "space_group": "R-3c", "defect": "Ge on a site of Al next to Ge on a site of Al", "symbol": "Ge_Al–Ge_Al", "level": "(0/-1)", "series": ["Capture at the levels of Ge_Al–Ge_Al in α-Al₂O₃", "Capture at the (0/-1) level of Ge_Al in α-Al₂O₃, alone and with a neighbouring defect"], "method": "Every value is calculated by DFT, and not measured, in our plane-wave PAW DFT code. Each is under its method's name: the screened hybrid HSE06; DD-r²SCAN, which is r²SCAN with a share of 1/ε∞ = 0.322 of unscreened exact exchange; the middle-range hybrid HISS; or plain r²SCAN, whose gap is too narrow. The cell has 190 sites, on r²SCAN's lattice, with one mean-value k-point and smooth cutoffs centred on 510 eV (HSE06 and HISS) and 540 eV (DD-r²SCAN and r²SCAN). Each charge's start came from a search of many sites, shapes and spins in r²SCAN and HSE06, on an earlier build. HSE06 relaxed those starts. To find two states that a downhill path joins, one charge's structure is then given the other charge and relaxed. Each method relaxed both states at those spins, and followed each along the line through the minima, with closed shells kept unpolarised. Lower electronic states were searched for at both minima's structures, and not at the other points. The points take a looser SCF tolerance than the default, which moved a test's energy by under 0.2 meV. Where the carrier leaves its orbital on the defect, the difference of the two curves is extended as a straight line. Levels have Kumagai and Oba's correction (Phys. Rev. B 89, 195205), and count from that method's own band edges. The ions beyond the cell are added, as a second vibration that a point charge displaces, to the relaxation energies, Huang–Rhys factors, light, barriers and cross-sections. Cross-sections follow Alkauskas, Yan and Van de Walle (Phys. Rev. B 90, 075202), on each method's anharmonic curves. All take HSE06's electron–phonon coupling with the bands within 26 meV of the edge, uncorrected for the cell's charge, and a point charge's Sommerfeld factor at HSE06's harmonic mean mass. That analysis is by our own code. There is no spin–orbit coupling, dispersion term, vibrational entropy or narrowing of the gap by vibrations.", "lab_check": {"result": "This kind missed most of the marks that were set before it was compared with measurements. Only its levels passed. The figures are HSE06's, mostly for Si, Ge and GaN, and no gate oxide or silicon nitride was checked.", "levels": "Passed in HSE06 and DD-r²SCAN, and missed in the other two. 55 of 57 were found, and missed by 0.13 eV on average (10% of the gap), and by up to 0.67. DD-r²SCAN's missed by 0.13, HISS's by 0.18 and r²SCAN's by 0.28. Differences within a host missed by 0.14 eV, which is 90% of their mean size, though those over 0.2 eV had the right sign in 93% of pairs. The only three in oxides (Ga₂O₃ and ZnO) were all about 0.4 eV too shallow (34 to 71% of their depth). HSE06's gaps of GaN and AlN are 8% too narrow, and the other hybrids' 5 to 16% too wide. Oxides' gaps may be further off.", "relaxation_energies": "Missed. 20 were too large by 0.17 eV on average (53% of the measured mean), as an offset and not a factor, and the other hybrids' were larger still. In GaN about 0.07 eV of that comes from how the measured ones are defined. Changes within a host were good to 28%, and those over 0.1 eV had the right sign in 96% of pairs. Ten phonon energies were 37% too low, largely as they leave out the ions beyond the cell.", "light": "Missed. All 16 energies were too low, by 0.45 eV on average (17%; DD-r²SCAN's missed by 12% and HISS's by 11%) and by up to 1.3 in ZnO, though changes over 0.2 eV within a host all had the right sign. Ten widths in GaN were within 11% on average, but their order was unreliable.", "cross_sections": "Missed badly. 30 of 44 got a value. The 16 that release under three times their relaxation energy were off by a median factor of 10, and by up to 10⁵. The other 14 were off by a median factor of about 6,000, and by up to 10¹⁰ or more, nearly all too low, as were all 7 at attractive centres.", "barriers": "Missed. The cross-sections' own had a value for only 11, which missed by 0.02 eV on average, or as much as their size. Of the 16 classical barriers on the curves, 8 were under 0.1 eV, and the rest were 0.12 to 2.3 eV. So a high barrier or a small cross-section here doesn't show that the real capture is slow."}, "known_error": "A random sample, of 69 levels of 25 defects, was repeated in HSE06 in a cell about twice as large, at one k-point. In gaps over 2 eV the levels moved by 0.3% of the gap on average, the relaxation energies by 1.5% of their mean and the barriers by 5% of theirs. In narrower gaps those were 1.3%, 7% and 27%, the last mostly in a few cases. Cross-sections typically moved under twofold, but at worst by over 10⁵ (in Ge). By the later, fuller set of those repeats, about one in nine distances between the minima, and one in seven Huang–Rhys factors, moved by 10% or more. Searching 26 crossings in all coordinates changed their barriers by about 20% of their mean, and lowered 5 by over 0.1 eV. In a small cell, VASP's HSE06 repeated 172 sums of the two relaxation energies to 0.3% of their mean in the wider gaps, and to 0.5% in the narrower. In one more it ended in another electronic state, and was 55% higher. A barrier that rests on an extended curve is rough. Searching 61 defects again, with three times the random moves, found a lower state at 7 of their 183 stable charges (4%).", "definitions": "Q is the mass-weighted distance along the straight line from the higher charge's minimum (x = 0) to the lower's (x = 1). A charge's relaxation energy is its energy at the other's structure above its own minimum. Its phonon energy is from the cell's curvature along Q about that minimum, and its Huang–Rhys factor counts the phonons in its relaxation. A barrier on the curves is the least classical energy at which the two states meet, with the carrier at its band's edge. Tunnelling or a crossing off the line can make a real activation energy far lower, and a repulsive centre's field adds to it. Marcus's is (released − λ)²/4λ, for the mean relaxation energy λ, where the two are within twofold. A capture is inverted if it releases more than the final charge's relaxation energy. Light's energies are vertical ones, between the level and that band's edge. They're given where they lie in the gap and both charges keep the carrier on the defect, and don't show that it glows. A width is at half height, for a Gaussian. It takes one vibration along the line for all those in the cell, and so is narrower than they would give wherever soft and stiff ones both take part. A cross-section is for direct capture by many phonons alone, into one final structure, and is the coefficient over √(3kT/m), with the density-of-states mass. It leaves out capture through excited or hydrogen-like states, other vibrations, Auger capture and light, so a real one can be far larger. The carrier is taken to be in its band, though many oxides trap holes by themselves. A host's atom between the sites, with an empty site beside it, has sometimes just swung aside by about 1 Å, with its bonds whole. A small v is a vacancy.", "notes_with_values_in_HSE06_unless_they_name_another_method": ["Some of these results are doubtful; see the notes after them."], "band_gap_eV": {"HSE06": 8.11, "DD-r²SCAN": 10.15, "HISS": 9.45, "r²SCAN": 7.15}, "level_above_valence_band_eV": {"HSE06": 6.52, "DD-r²SCAN": 7.73, "HISS": 7.33, "r²SCAN": 5.67}, "distance_between_the_minima_u½Å": {"HSE06": 1.84, "DD-r²SCAN": 1.92, "HISS": 1.88, "r²SCAN": 1.85}, "longest_move_of_an_atom_Å": {"HSE06": 0.19, "DD-r²SCAN": 0.22, "HISS": 0.21, "r²SCAN": 0.2}, "part_of_each_relaxation_energy_from_ions_beyond_the_cell_eV": 0.39, "states": [{"charge": 0, "net_spin_μB": 0, "structure_in_HSE06": "One Ge lies 0.38 Å from a 6-fold site of Al, with 6 O at 2.03 to 2.39 Å. One Ge lies on a 6-fold site of Al, with 6 O at 1.89 to 1.90 Å. Those two atoms are 2.93 Å apart.", "relaxation_energy_eV": {"HSE06": 2.01, "DD-r²SCAN": 2.24, "HISS": 2.22, "r²SCAN": 1.96}, "phonon_energy_meV": {"HSE06": 68, "DD-r²SCAN": 71, "HISS": 72, "r²SCAN": 67}, "Huang_Rhys_factor": {"HSE06": 27.0, "DD-r²SCAN": 30.0, "HISS": 29.0, "r²SCAN": 27.0}}, {"charge": -1, "net_spin_μB": 1, "structure_in_HSE06": "One Ge lies 0.31 Å from a 6-fold site of Al, with 6 O at 2.06 to 2.33 Å. One Ge lies on a 6-fold site of Al, with 6 O at 2.01 to 2.06 Å. Those two atoms are 2.89 Å apart.", "relaxation_is_a_rough_one_from_an_extended_curve_in": "HSE06 and r²SCAN", "relaxation_energy_eV": {"HSE06": 2.0, "DD-r²SCAN": 2.18, "HISS": 2.24, "r²SCAN": 1.92}, "phonon_energy_meV": {"HSE06": 63, "DD-r²SCAN": 65, "HISS": 66, "r²SCAN": 62}, "Huang_Rhys_factor": {"HSE06": 29.0, "DD-r²SCAN": 31.0, "HISS": 32.0, "r²SCAN": 28.0}}], "electron_capture": {"reaction": "Ge_Al–Ge_Al(0) + e⁻ → Ge_Al–Ge_Al(-1)", "centre": "neutral", "energy_released_eV": {"HSE06": 1.59, "DD-r²SCAN": 2.42, "HISS": 2.12, "r²SCAN": 1.48}, "barrier_rests_on_an_extended_curve_in": "HSE06, DD-r²SCAN and r²SCAN", "barrier_on_the_curves_eV": {"HSE06": 0.02, "DD-r²SCAN": 0.0, "HISS": 0.0, "r²SCAN": 0.03}, "Marcus's_barrier_eV": {"HSE06": 0.02, "DD-r²SCAN": 0.0, "HISS": 0.0, "r²SCAN": 0.03}, "emitted_light_eV": {"DD-r²SCAN": 0.24}, "absorbed_light_that_frees_the_carrier_eV": {"HSE06": 3.61, "DD-r²SCAN": 4.66, "HISS": 4.34, "r²SCAN": 3.44}, "direct_multiphonon_cross_section_at_300_K_cm²": {"HSE06": 4.1e-14, "DD-r²SCAN": 7.8e-14, "HISS": 7.6e-14, "r²SCAN": 3.7e-14}, "its_range_among_the_hybrids_in_decades": 0.3, "in_HSE06": {"coupling_eV_per_u½Å": 0.17, "coupling_taken_at": "Ge_Al–Ge_Al(-1)", "Sommerfeld_factor_at_300_K": 1.0, "coefficient_at_300_K_cm³_per_s": 7.7e-07, "cross_section_cm²": {"150 K": 5.8e-14, "450 K": 3.2e-14}, "its_activation_energy_near_300_K_eV": -0.01}}, "hole_capture": {"reaction": "Ge_Al–Ge_Al(-1) + h⁺ → Ge_Al–Ge_Al(0)", "centre": "attractive", "energy_released_eV": {"HSE06": 6.52, "DD-r²SCAN": 7.73, "HISS": 7.33, "r²SCAN": 5.67}, "barrier_rests_on_an_extended_curve_in": "HSE06, DD-r²SCAN, HISS and r²SCAN", "barrier_on_the_curves_eV": {"HSE06": "over 1.3", "DD-r²SCAN": "over 1.3", "HISS": "over 2.5", "r²SCAN": "1.5 to 2.5, by where the extension begins"}, "Marcus's_barrier_eV": {"HSE06": "over 2.5", "DD-r²SCAN": "over 2.5", "HISS": "over 2.5", "r²SCAN": 1.79}, "emitted_light_eV": {"HSE06": 4.51, "DD-r²SCAN": 5.49, "HISS": 5.1, "r²SCAN": 3.71}, "its_width_at_0_K_eV": {"HSE06": 0.86, "DD-r²SCAN": 0.9, "HISS": 0.9, "r²SCAN": 0.83}, "absorbed_light_that_frees_the_carrier_eV": {"DD-r²SCAN": 9.91}, "doubts_on_the_cross_section": "An attractive centre often captures much faster through its hydrogen-like states.", "direct_multiphonon_cross_section_at_300_K_cm²": {"HISS": "under 1e-24"}, "in_HSE06": {"coupling_eV_per_u½Å": 0.049, "coupling_taken_at": "Ge_Al–Ge_Al(-1)", "Sommerfeld_factor_at_300_K": 15.0}}, "agreement_between_methods": {"the_level_lies": {"in the gap's upper half": "HSE06, DD-r²SCAN, HISS and r²SCAN"}, "the_electron's_capture_is": {"not inverted": "HSE06, HISS and r²SCAN", "inverted": "DD-r²SCAN"}, "the_hole's_capture_is": {"inverted": "HSE06, DD-r²SCAN, HISS and r²SCAN"}, "range_of_λ_among_the_hybrids_as_percent_of_its_mean": 10}, "atoms_in_HSE06": {"orbital_that_takes_the_carrier": "By Löwdin's projections at x = 0.5 and one k-point, which can make like atoms differ, it has 46% on Ge2 (mostly s), 8% on O3 (mostly p), 8% on O1 (mostly p), 8% on O2 (mostly p), 5% on O4 (mostly p) and 5% on O5 (mostly p), and 2% on the half of the atoms that is furthest from the defect.", "bonds_and_near_distances_that_change_most_Å_from_0_to_-1": ["O1–Ge2 1.892 → 2.059", "O3–Ge2 1.893 → 2.059", "O2–Ge2 1.892 → 2.059", "O3–Al3 2.001 → 1.891", "O2–Al2 2.001 → 1.892", "Al1–O1 2.001 → 1.892"], "columns": "atom | place at x = 0, in Å from the defect's middle | move to x = 1, in Å | moments at x = 0 and 1, in μB | Bader charges likewise", "nearest_atoms": ["Ge1 | 0.00 0.00 1.47 | 0.00 0.00 -0.07 | 0.00 0.00 | 1.43 1.42", "Ge2 | 0.00 0.00 -1.47 | 0.00 0.00 -0.03 | 0.00 0.37 | 2.60 1.96", "O1 | -0.91 1.36 -2.41 | -0.12 0.15 -0.03 | 0.00 0.11 | -1.59 -1.63", "O2 | 1.64 0.10 -2.41 | 0.19 0.02 -0.03 | 0.00 0.11 | -1.59 -1.63", "O3 | -0.73 -1.47 -2.41 | -0.07 -0.18 -0.03 | 0.00 0.11 | -1.59 -1.63", "O4 | 0.75 1.35 -0.35 | 0.04 0.05 0.06 | 0.00 0.06 | -1.56 -1.57", "O5 | -1.54 -0.03 -0.35 | -0.07 0.01 0.06 | 0.00 0.06 | -1.56 -1.57", "O6 | 0.79 -1.32 -0.35 | 0.02 -0.06 0.06 | 0.00 0.06 | -1.56 -1.57", "O7 | -1.09 -1.64 1.97 | -0.01 0.00 0.00 | 0.00 0.00 | -1.66 -1.66", "O8 | 1.97 -0.12 1.97 | 0.00 -0.01 0.00 | 0.00 0.00 | -1.66 -1.66", "O9 | -0.88 1.77 1.97 | 0.01 0.00 0.00 | 0.00 0.00 | -1.66 -1.66", "Al1 | -2.39 1.37 -3.75 | 0.00 0.02 0.01 | 0.00 0.01 | 2.59 2.59", "Al2 | 2.38 1.39 -3.75 | 0.02 -0.02 0.01 | 0.00 0.01 | 2.59 2.59", "Al3 | 0.01 -2.76 -3.75 | -0.02 -0.01 0.01 | 0.00 0.01 | 2.59 2.59"]}, "curves_in_HSE06": {"columns": "x | Q in u½Å | the cell's energy in eV above its own minimum, of Ge_Al–Ge_Al(0) | of Ge_Al–Ge_Al(-1). Brackets mark a point that the curve leaves out, as one charge's electrons are changing their state there or before it, and a dash one that wasn't obtained.", "points": ["-1.08 | -1.99 | 2.621 | –", "-0.82 | -1.50 | 1.418 | –", "-0.55 | -1.01 | 0.616 | –", "-0.28 | -0.52 | 0.155 | (2.015)", "0.00 | 0.00 | 0.000 | (1.536)", "0.25 | 0.46 | 0.113 | 0.912", "0.50 | 0.92 | 0.434 | 0.408", "0.75 | 1.38 | 0.943 | 0.101", "1.00 | 1.84 | 1.619 | 0.000", "1.29 | 2.38 | 2.592 | 0.135", "1.62 | 2.98 | (3.704) | 0.590", "1.97 | 3.61 | (4.805) | 1.375", "2.40 | 4.41 | – | (2.147)"]}, "host_crystal": {"primitive_cell_Å": ["-4.7596 0.0000 0.0000", "2.3798 -4.1219 0.0000", "-2.3798 1.3740 4.3321"], "supercell_matrix": [[-2, -3, -1], [0, 2, -1], [3, 0, -1]], "nearest_image_Å": 12.7, "means_over_directions_in_r²SCAN": {"optical_permittivity": 3.1, "static_permittivity": 10.1, "mean_longitudinal_optical_phonon_meV": 108}, "masses_of_one_band_and_valley_in_HSE06": {"electron": {"density_of_states": 0.38, "harmonic_mean": 0.38}, "hole": {"density_of_states": 2.1, "harmonic_mean": 0.9}}}, "notes_on_the_results": {"notes_with_values_in_HSE06_unless_they_name_another_method": ["This Ge_Al–Ge_Al(-1) lies 0.03 eV above the lowest that was found at that charge. The level between the two charges' lowest states is at 6.49 eV from the valence band's edge.", "Ge_Al–Ge_Al(-1) is never the lowest charge (a negative U), by at least 0.44 eV: 0 and -2 are equal at 6.05 eV from the valence band's edge.", "When the lowest Ge_Al–Ge_Al(-1) was given a hole, it relaxed to a state 0.17 eV above the lowest Ge_Al–Ge_Al(0).", "In DD-r²SCAN the carrier changes its orbital on the defect between the minima. The curves keep to one orbital, so barriers beyond that change are less sure.", "In r²SCAN the range of the hole's barrier includes an extension from a point at which two orbitals seem to mix, which tends to be too high."]}, "run_times": ["HSE06 relaxation and search for lower electronic states in our DFT code, 4 runs (190 atoms): 21 to 26 s each on one H100.", "HSE06 in our DFT code: both charges' relaxations, the points of both curves, and the searches for lower electronic states (190 atoms): 221 s on one H100.", "HSE06 relaxation of the perfect supercell, and band edges in the primitive cell, in our DFT code (190 atoms): 22 s on one H200.", "HSE06 electron–phonon couplings with the band edges in our DFT code (190 atoms): 107 s on one H100.", "DD-r²SCAN in our DFT code: both charges' relaxations, the points of both curves, and the searches for lower electronic states (190 atoms): 255 s on one H100.", "DD-r²SCAN relaxation of the perfect supercell, and band edges in the primitive cell, in our DFT code (190 atoms): 14 s on one H200.", "HISS in our DFT code: both charges' relaxations, the points of both curves, and the searches for lower electronic states (190 atoms): 184 s on one H100.", "HISS relaxation of the perfect supercell, and band edges in the primitive cell, in our DFT code (190 atoms): 28 s on one H200.", "r²SCAN in our DFT code: both charges' relaxations, the points of both curves, and the searches for lower electronic states (190 atoms): 957 s on 32 vCPUs (Intel Xeon Platinum 8259CL).", "r²SCAN relaxation of the perfect supercell, and band edges in the primitive cell, in our DFT code (190 atoms): 12 s on 32 vCPUs (AMD EPYC)."]}